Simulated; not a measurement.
{"formula": "La3AgSnSe7", "space_group": "P6_3", "property": "band gap", "method": {"name": "HSE06, without phonons or spin–orbit coupling, but for the values that name the coupling", "program": "dft", "known_error": "In our tests on 80 compounds of Cu or Ag, HSE06 missed the measured gap by 0.35 eV on average, and was usually too narrow."}, "notes": ["HSE06's band edges were sought on its k-mesh, at points where the ground state's bands lie at or near their edges, and where its own levels pointed to a narrower gap. So a place that symmetry doesn't fix is usually taken from those bands, and is only rough.", "The change that spin–orbit coupling makes to the gap is from HSE06 made self-consistent with it.", "Coordinates of k are in the reciprocal axes of the conventional cell."], "structure": {"cell": {"a": 10.839, "c": 6.26}, "sites": [["Ag", "2a", 0, 0, 0], ["La", "6c", 0.1347, 0.3576, 0.4409], ["Sn", "2b", "1/3", "2/3", 0.8586], ["Se", "2b", "1/3", "2/3", 0.2558], ["Se", "6c", 0.0886, 0.5734, 0.6914], ["Se", "6c", 0.1037, 0.2691, 0.9628]], "relaxed_in": "r²SCAN+rVV10", "starting_structure": "a calculated one from the Materials Project"}, "values": {"band_gap_eV": 2.22, "gap_type": "indirect", "valence_top_at": "Γ", "conduction_bottom_at": "near k = (0, 0, 0.33)", "least_direct_gap_eV": 2.32, "least_direct_gap_at": "near k = (0, 0, 0.29)", "band_gap_with_spin_orbit_eV": 2.11, "least_direct_gap_with_spin_orbit_eV": 2.21}, "ground_state": {"method": "r²SCAN+rVV10", "program": "dft", "energy_above_hull_meV_per_atom": 0, "band_gap_eV": 1.71, "band_gap_with_spin_orbit_eV": 1.62, "magnetic_order": "none"}, "run_times": {"this_property": ["HSE06 single point with band energies (24 atoms, 36 k-points, bands at 4 k-points): 98 s on 32 vCPUs (AMD EPYC).", "HSE06 single point with band energies (24 atoms, 12 k-points, bands at 1 k-point): 61 s on 16 vCPUs (AMD EPYC).", "HSE06+SOC single point with band energies (24 atoms, 12 k-points, bands at 1 k-point): 18 min on 8 vCPUs (AMD EPYC).", "Together these used 3.6 vCPU-hours."]}}